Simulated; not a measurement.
{"formula": "Ti2Ir2GaAl", "space_group": "P-6m2", "property": "orbital make-up of the electronic states", "method": {"name": "r²SCAN, with Löwdin's projections of the states", "program": "our DFT code", "known_error": "In our tests on 61 crystals, our DFT code and VASP agreed within 0.05 eV on a centre and 1 point on a share nine times in ten, but another choice of orbitals often changes a share by 10 to 60% of itself, and typically moves a centre by 0.1 eV, or by 0.3 for an early metal's d and 0.7 for a metal's p."}, "notes": ["Our DFT code projects the states on free atoms' orbitals, made orthogonal by Löwdin's method, and our own script averages over energy, so counts and shares are approximate.", "A shell's centre is the mean energy of the middle 80% of its filled states, over all its element's atoms, and its marks are the means around their 10% and 90% points. Its count includes its share of the bonds, so a formally empty shell has one too.", "Energies are from the Fermi level, and states are counted down to −12 eV, or −17 for Ti 3d, Ga 4s, Ga 4p and Al 3p. A shell may have gaps between its marks, so its centre is a mean and needn't be a level. Weight in a distant band can pull a mark far out, and the centre too.", "Densities of states are of both spins, and are converged to about 5%, except beside narrow peaks and in dips. Those at the Fermi level are averaged over about 0.1 eV, so beside a steep edge they take in its tail.", "The rest of the states lies in shells that aren't named, such as most elements' outer s, or in no orbital, as between the atoms. Most metals' empty p shells aren't projected on, so their neighbours' counts and shares take in part of that weight.", "These states are calculated without spin–orbit coupling, which would split Ir 5d."], "caution": "The crystal's structure or ground state is in some doubt; see the notes after the results.", "values": {"filled_shells": {"Ti 3d": {"electrons_per_atom": 2.8, "centre_eV": -2.13, "lower_mark_eV": -5.2, "upper_mark_eV": -0.4}, "Ir 5d": {"electrons_per_atom": 8.1, "centre_eV": -3.15, "lower_mark_eV": -5.0, "upper_mark_eV": -1.3}, "Ga 4s": {"electrons_per_atom": 1.2, "centre_eV": -7.75, "lower_mark_eV": -9.5, "upper_mark_eV": -3.4}, "Ga 4p": {"electrons_per_atom": 2.5, "centre_eV": -3.82, "lower_mark_eV": -6.7, "upper_mark_eV": -0.8}, "Al 3p": {"electrons_per_atom": 2.3, "centre_eV": -3.64, "lower_mark_eV": -6.9, "upper_mark_eV": -0.7}}, "states_at_the_fermi_level_per_eV_per_atom": 0.4, "mean_states_per_eV_per_atom_in_ranges_from_the_fermi_level": {"−1.5 to 0 eV": 0.65, "−0.3 to 0 eV": 0.4, "0 to 0.3 eV": 0.62, "0 to 1.5 eV": 0.75}, "shares_at_the_fermi_level_percent": {"Ti 3d": 46, "Ir 5d": 27, "Al 3p": 9, "Ga 4p": 7, "Ga 4s": 1, "the rest": 11}, "states_at_the_fermi_level_per_eV_per_atom_of_its_element": {"Ti 3d": 0.56, "Ir 5d": 0.33, "Ga 4s": 0.033, "Ga 4p": 0.16, "Al 3p": 0.21}}, "structure": {"cell": {"a": 4.377, "c": 5.344}, "sites": [["Ti", "2g", 0, 0, 0.2553], ["Ir", "1c", "1/3", "2/3", 0], ["Ir", "1f", "2/3", "1/3", 0.5], ["Ga", "1d", "1/3", "2/3", 0.5], ["Al", "1e", "2/3", "1/3", 0]], "relaxed_in": "r²SCAN", "starting_structure": "a calculated one from the Open Quantum Materials Database"}, "ground_state": {"method": "r²SCAN", "program": "our DFT code", "energy_above_hull_meV_per_atom": 105, "magnetic_order": "antiferromagnetic"}, "notes_on_the_results": {"notes": ["Within 1.5 eV of the Fermi level the density of states, per eV and atom and averaged over about 0.1 eV, is highest (1.18) at +1.25 eV. Within 1.5 eV of the Fermi level it is lowest (0.36) at −0.10 eV.", "The remaining notes are on the crystal's structure and ground state.", "DFT often gives a metal weak moments that the real one lacks, so this one's may not be real."]}, "run_times": {"this_property": ["Our DFT code, r²SCAN single point with density of states (12 atoms, 9×9×9 k-mesh, 17×17×17 k-mesh for the density of states, spin-polarised): 3.2 min on 16 vCPUs (AMD EPYC)."]}}